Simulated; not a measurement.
{"formula": "Nb3S4", "space_group": "P6_3/m", "property": "thermal expansion", "method": {"name": "the quasi-harmonic approximation to first order (Grüneisen's relation), by finite displacements in r²SCAN", "program": "The DFT code for the forces and stresses, with our own scripts for the phonons and their sums", "known_error": "In our test of r²SCAN on 24 metals, mostly elements, the mean coefficient near 300 K was typically 10% from the measured one, and nine in ten were within 27%, while along an axis r²SCAN and PBEsol differed by up to 7 × 10⁻⁶/K in seven metals, and by 17 in a layered one."}, "notes": ["The phonons are frozen waves at one special wavevector, in a supercell of 56 atoms, with the crystal pulled and pushed by up to 0.8%.", "The modes and the stiffness are kept as at 0 K, so above 300 K a real crystal's coefficient usually rises further than these do.", "The full quasi-harmonic approximation, which lets the crystal soften as it swells and here, as a simplification, takes each frequency as a straight line in the strain, is no surer than the first order.", "In our test, a finer set of wavevectors typically moved the Grüneisen parameter of a group of modes by under 0.1, but by up to 0.4, and its mean frequency by up to 6%.", "The listed modes are at the volume of 0 K, and their Grüneisen parameters are for pressure from all sides. A single mode's is less sure than a group's, above all at a low frequency.", "In a metal the axes are much less sure than their mean.", "Left out are defects, melting and other changes of phase, and any anharmonicity beyond the modes' shift with strain.", "A mean coefficient is over the directions, and at one temperature unless a range is named. The bulk moduli are Reuss's bound. Those at 0 and 300 K are the static lattice's at those temperatures' volumes, so they have only the softening that comes from swelling. The modes are grouped by frequency, and their Grüneisen parameters are weighted by heat capacity. Those, the thermal pressures and any compliances are at the volume of 0 K with zero-point motion, and the mean coefficient is the thermal pressure over three times the modulus there.", "Wavevectors q are in the reciprocal axes of the conventional cell."], "structure": {"cell": {"a": 9.647, "c": 3.385}, "sites": [["Nb", "6h", 0.4851, 0.1117, 0.25], ["S", "2c", "1/3", "2/3", 0.25], ["S", "6h", 0.3461, 0.2881, 0.25]], "relaxed_in": "r²SCAN", "starting_structure": "a calculated one from the Materials Project"}, "values": {"mean_linear_expansion_at_300_K_1e-6_per_K": 8.2, "expansion_by_axis_at_300_K_1e-6_per_K": {"a": 8.4, "b": 8.4, "c": 7.7}, "thermal_pressure_by_axis_at_300_K_MPa_per_K": {"a": 2.1, "b": 2.1, "c": 2.7}, "compliances_at_0_K_per_TPa": {"S11 + S12": 8.1, "S13": -3.13, "S33": 7.66}, "mean_linear_expansion_by_temperature_1e-6_per_K": {"100 K": 4.2, "200 K": 7.1, "300 K": 8.2, "400 K": 8.6, "500 K": 8.9, "700 K": 9.2, "1000 K": 9.5, "1300 K": 9.7}, "mean_linear_expansion_from_300_to_1000_K_1e-6_per_K": 9.1, "fully_quasi_harmonic_expansion_at_300_K_1e-6_per_K": 8.5, "electrons_part_of_expansion_1e-6_per_K": 0.2, "mean_gruneisen_parameter_at_300_K": 1.15, "mean_frequency_by_third_of_the_modes_cm-1": {"lowest": 137, "middle": 269, "highest": 347}, "gruneisen_parameter_by_third_of_the_modes": {"lowest": 1.4, "middle": 1.1, "highest": 1.0}, "part_of_mean_expansion_by_third_of_the_modes_1e-6_per_K": {"lowest": 3.5, "middle": 2.4, "highest": 2.1}, "thermal_pressure_at_300_K_MPa_per_K": 2.2, "zero_point_swelling_percent_of_volume": 0.45, "volume_at_300_K_Å3_per_atom": 19.67, "density_at_300_K_g_per_cm3": 4.91, "static_bulk_modulus_GPa": 90, "bulk_modulus_at_0_K_GPa": 88, "bulk_modulus_at_300_K_GPa": 86, "heat_capacity_at_constant_pressure_at_300_K_J_per_K_mol_atoms": 22.3, "specific_heat_at_300_K_J_per_g_K": 0.384, "electrons_part_of_heat_capacity_J_per_K_mol_atoms": 0.3, "calculated_wavevectors": [{"at": "q = (0, 0, 1/4)", "modes_as_cm-1_and_gruneisen_parameter": [[89, 1.2], [89, 1.2], [115, 0.8], [127, 1.3], [133, 0.9], [133, 0.9], [142, 1.6], [142, 1.6], [151, 2.2], [155, 1.1], [155, 1.1], [161, 2.1], [161, 2.1], [167, 1.0], [196, 1.53], [200, 1.5], [200, 1.5], [206, 1.53], [274, 0.91], [282, 0.83], [282, 0.83], [290, 0.94], [290, 0.94], [291, 0.46], [310, 0.83], [310, 0.83], [316, 0.97], [316, 0.97], [316, 0.91], [317, 1.02], [322, 1.36], [322, 1.36], [329, 0.89], [329, 0.89], [334, 1.78], [336, 1.65], [362, 0.68], [368, 0.82], [368, 0.82], [385, 0.75], [386, 0.47], [386, 0.47]]}]}, "ground_state": {"method": "r²SCAN", "program": "dft", "energy_above_hull_meV_per_atom": 0, "magnetic_order": "none"}, "notes_on_the_results": {"notes": ["The wavevectors were chosen by the learned potentials PET-OMAD and PET-MAD, which give 7.9 and 8.4 × 10⁻⁶/K for the mean coefficient at 300 K, on structures that the potentials relaxed and DFT didn't. To judge by them, this set may miss the mean coefficient by 0.1 × 10⁻⁶/K, and an axis by 0.9.", "No mode at these wavevectors has a negative Grüneisen parameter.", "In DFT the crystal has no imaginary mode at the wavevectors that were calculated for these numbers, near the volume that zero-point motion gives it. The electrons are smeared by 0.25 eV, which can hide an instability that comes from states near the Fermi level. The crystal is stable throughout the zone in the learned potentials PET-OMAD, PET-MAD and PET-OMat, on structures that the potentials relaxed and DFT didn't.", "A separate calculation of its harmonic spectrum, by frozen waves, found no imaginary mode at its own wavevectors."]}, "run_times": {"this_property": ["The learned potential PET-OMAD, relaxation, and quasi-harmonic phonons in supercells (14-atom unit cell): 2.3 min on 4 vCPUs (AMD EPYC).", "The learned potential PET-MAD, relaxation, and quasi-harmonic phonons in supercells (14-atom unit cell): 2.9 min on 4 vCPUs (AMD EPYC).", "The learned potential PET-OMat, relaxation, and quasi-harmonic phonons in supercells (14-atom unit cell): 2.3 min on 4 vCPUs (AMD EPYC).", "r²SCAN single point, 18 runs (14 atoms, 176 k-points): from 15 s to 22 s on 4 vCPUs (AMD EPYC), summing to 5.4 min.", "r²SCAN single point, 16 runs (56 atoms, 32 k-points): 54 to 79 s each on 16 vCPUs (AMD EPYC), summing to 18 min.", "Together these used 5.6 vCPU-hours."]}}